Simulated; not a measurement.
{"formula": "Ag5In2Sn", "space_group": "I4/mmm", "property": "Bader charges", "method": {"name": "r²SCAN, with Bader's analysis of the density", "program": "our DFT code", "known_error": "In our tests on over 100 crystals, our DFT code's and VASP's mean charges of an element differed by 0.01 e in the median, and by about 0.3 e at most, in perchlorates, where our DFT code's match a calculation with all the electrons."}, "notes": ["Sites are numbered by element in the order of the structure's list, and are given only where an element's atoms differ by 0.05 e or more.", "A Bader charge is not an oxidation state: in a salt it's usually smaller, and in an alloy it also counts how the atoms share the space.", "Our own script averages the atoms' charges, and gives any maximum of the density on a bond between two like atoms of a non-metal or metalloid to those atoms.", "Electrons between the atoms, as in an electride, count as an atom's unless the density has a maximum there.", "The values leave out spin–orbit coupling.", "The remaining notes are on the crystal's structure and ground state.", "r²SCAN puts grey tin, the reference for Sn, about 0.1 eV per atom too far below white tin, the metal (against the real difference in Mehl et al., arXiv:2010.07168). So a metal's formation energy can be about 0.1 eV too high for each Sn atom, as our fit to measured intermetallics also finds, with a wide scatter. That changes its energy above the hull only where elemental Sn is a competing phase."], "structure": {"cell": {"a": 7.221, "c": 6.074}, "sites": [["Ag", "2a", 0, 0, 0], ["Ag", "8f", 0.25, 0.25, 0.25], ["In", "4c", 0, 0.5, 0], ["Sn", "2b", 0, 0, 0.5]], "relaxed_in": "r²SCAN", "starting_structure": "a calculated one from the Alexandria database"}, "values": {"mean_charges_e": {"Ag": -0.16, "In": 0.31, "Sn": 0.2}, "charges_of_unlike_sites_e": {"Ag1": -0.02, "Ag2": -0.2}, "mean_basin_volumes_Å3": {"Ag": 19.3, "In": 20.0, "Sn": 21.7}}, "ground_state": {"method": "r²SCAN", "program": "our DFT code", "energy_above_hull_meV_per_atom": 96, "magnetic_order": "none"}, "run_times": {"this_property": ["Our DFT code, r²SCAN single point with Bader charges (8 atoms, 576 k-points): 19 s on 4 vCPUs (AMD EPYC)."]}}